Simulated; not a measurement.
{"property": "binding energies and charge levels of a defect pair", "host": "bixbyite Sc₂O₃", "formula": "Sc2O3", "space_group": "Ia-3", "defect": "Mg on a site of Sc next to a vacancy of O", "symbol": "Mg_Sc–v_O", "method": "The defects' values and the gaps are calculated by DFT, and not measured. The main ones are the hybrid HSE06's, with PBE0's and r²SCAN's beside them where those were obtained. The program is the DFT code, a plane-wave PAW code, at 420 eV, with one mean-value k-point in each supercell. In every functional the cell is held at r²SCAN's lattice, and the host's sites and the distances between them are r²SCAN's. At each charge r²SCAN relaxed many starts in the small cell (sites, bonds made or broken, spins and random moves), and the best of those in the main cell. HSE06 then relaxed the best few at the charges that might be stable, with further starts where a carrier might settle on one atom. PBE0, whose gap is wider, relaxed HSE06's lowest states again. Charged cells have Kumagai and Oba's correction (Phys. Rev. B 89, 195205), by our own code, with the static permittivity. Band edges are the perfect crystal's in the same functional, a hybrid's from a coarse mesh plus r²SCAN's change to a fine one, and they aren't shifted to the measured gap. As a check of the size, r²SCAN's lowest structures were relaxed again in the large cell. There is no spin–orbit coupling, dispersion term or vibrational energy. Each run's spin is collinear and fixed. Open shells with no net spin were tried only on dangling bonds in a covalent crystal, or where some moments had turned over by themselves. Holes on separate anions were mostly tried only with parallel spins, so their net spin is undecided.", "known_error": "Against 60 measured levels of pairs, most of them in Si and none a deep one in an oxide, this method's HSE06 missed by 0.09 eV on average and by at most 0.42, so close levels or spins may be in the wrong order, and 14 of the 60 came out metastable or at or beyond a band's edge. Against 18 measured binding energies HSE06 missed by 0.21 eV on average and by at most 0.74, nearly always binding too strongly. Other functionals' values weren't checked against measurements. Levels in wide-gap oxides and nitrides are probably less sure, since they move with the share of exact exchange. The large cell moved about 95% of r²SCAN's levels and bindings by 0.09 eV or less, though it tends to move a layered host's further. Searching 61 defects again, with three times the random moves, found a lower state in HSE06 for 5 of them, by 0.2 to 0.5 eV, and at 7 of 183 stable charges.", "definitions": "The two parts are nearest neighbours of their kinds of site, and an interstitial lies beside its partner or on an atom beside it. A binding energy is the separate parts' energy less the pair's, so it's positive where they attract. At a fixed charge the parts share it in the cheapest way that their counted states allow, which may leave a hole (h⁺) or an electron (e⁻) to the crystal. At a given Fermi level each has its own stable charge, and electrons come and go at that level. A neutral defect is the lowest of its neutral state and its charged ones with their carriers given to the crystal, at the band's edge or self-trapped. Each charge has the lowest sites, shape and spin that were found for it, so a level may join states on unlike sites. Levels are thermodynamic. Stable charges, structures and unlabelled values are HSE06's. A level at or just beyond an edge is of a localised state, and may lie inside the real gap, above all where HSE06's is too narrow. Another functional's values are for the same charges, from its own valence band, and may lie outside its own gap. They're left out where no such state was obtained in it, or its lowest isn't counted. A state isn't counted if a carrier has over 30% of its weight spread on the far half of the atoms, so shallow, hydrogen-like levels are missing, and such a donor or acceptor shows as charged across the gap. Nor is one in which the host breaks down at an extreme charge, by joining its anions with more holes than the parts bring or by further atoms leaving their sites, though most that have a milder charge's shape do count, as do most pairs with v_O at +2. Such states weren't searched in full. A state's energy is its cell's less the perfect cell's, with its electrons exchanged at the valence band's top and no reservoir for its atoms. Its nearest atoms are in Å from its middle. An atom's moment is the spin in its share of the cell, which can be a neighbour's dangling bond's. A small v is a vacancy.", "notes_with_values_in_HSE06_unless_they_name_another_method": ["Some of these results are doubtful; see the notes after them."], "band_gap_eV": {"HSE06": 5.7, "PBE0": 6.45, "r2SCAN": 4.44}, "binding_energies": {"at_fixed_charge": [{"reaction": "Mg_Sc(-1) + v_O(+2) → Mg_Sc–v_O(+1)", "binding_eV": {"HSE06": 0.98, "PBE0": 0.98, "r2SCAN": 0.95, "r2SCAN_in_the_large_cell": 0.92}}, {"reaction": "Mg_Sc(-1) + v_O(+1) → Mg_Sc–v_O(0)", "binding_eV": {"HSE06": 0.5, "PBE0": 0.5, "r2SCAN": 0.48, "r2SCAN_in_the_large_cell": 0.47}}, {"reaction": "Mg_Sc(-1) + v_O(0) → Mg_Sc–v_O(-1)", "binding_eV": {"HSE06": 0.06, "PBE0": 0.06, "r2SCAN": 0.06, "r2SCAN_in_the_large_cell": 0.06}}], "by_fermi_level_in_HSE06": [{"fermi_level": "the host's own trapped hole's", "reaction": "Mg_Sc(+1) + v_O(+2) + 2 e⁻ → Mg_Sc–v_O(+1)", "doubt": "Undecided, since in HSE06 it would move by -0.9 eV with the rearranged states that aren't counted.", "binding_eV": {"HSE06": 0.14}}, {"fermi_level": "mid-gap", "reaction": "Mg_Sc(-1) + v_O(+2) → Mg_Sc–v_O(+1)", "binding_eV": {"HSE06": 0.98}}, {"fermi_level": "the conduction band's bottom", "reaction": "Mg_Sc(-1) + v_O(-1) → Mg_Sc–v_O(-1) + e⁻", "binding_eV": {"HSE06": -0.18}}], "between_neutral_defects_in_HSE06": {"binding_eV": {"HSE06": 4.01}, "with_their_carriers_in_the_crystal": []}, "further_apart_in_r2SCAN": {"charge": 1, "about": "Some pairings beyond nearest neighbours, on the nearest pair's kinds of site, each relaxed once at its spin, with no search. A negative energy means that it's bound more strongly.", "pairings": [{"sites_apart_Å": 3.68, "energy_above_the_nearest_pair_eV": {"r2SCAN": 0.62}}, {"sites_apart_Å": 3.9, "energy_above_the_nearest_pair_eV": {"r2SCAN": 0.58}}, {"sites_apart_Å": 4.16, "energy_above_the_nearest_pair_eV": {"r2SCAN": 0.65}}, {"sites_apart_Å": 4.17, "energy_above_the_nearest_pair_eV": {"r2SCAN": 0.64}}, {"sites_apart_Å": 4.18, "energy_above_the_nearest_pair_eV": {"r2SCAN": 0.6}}, {"sites_apart_Å": 4.2, "energy_above_the_nearest_pair_eV": {"r2SCAN": 0.58}}, {"sites_apart_Å": 4.65, "energy_above_the_nearest_pair_eV": {"r2SCAN": 0.62}}, {"sites_apart_Å": 4.8, "energy_above_the_nearest_pair_eV": {"r2SCAN": 0.43}}]}}, "stable_charges_in_HSE06": [1, 0, -1], "charge_transition_levels": [{"transition": "(+1/0)", "above_valence_band_eV": {"HSE06": 3.92, "PBE0": 4.29, "r2SCAN": 3.12, "r2SCAN_in_the_large_cell": 3.14}, "below_conduction_band_in_HSE06_eV": 1.78}, {"transition": "(0/-1)", "above_valence_band_eV": {"HSE06": 4.65, "PBE0": 5.03, "r2SCAN": 3.9, "r2SCAN_in_the_large_cell": 3.9}, "below_conduction_band_in_HSE06_eV": 1.04}], "levels_at_or_just_beyond_an_edge_in_HSE06": [{"transition": "(-1/-2)", "above_valence_band_eV": {"HSE06": 5.72, "PBE0": 6.12, "r2SCAN": 4.81, "r2SCAN_in_the_large_cell": 4.8}, "below_conduction_band_in_HSE06_eV": -0.03, "below_conduction_band_in_PBE0_eV": 0.33}], "parts_alone": {"Mg_Sc": {"stable_charges_in_HSE06": [1, 0, -1], "charge_transition_levels": [{"transition": "(+1/0)", "above_valence_band_eV": {"HSE06": 0.51, "PBE0": 0.88}, "below_conduction_band_in_HSE06_eV": 5.19}, {"transition": "(0/-1)", "above_valence_band_eV": {"HSE06": 0.71, "PBE0": 1.08}, "below_conduction_band_in_HSE06_eV": 4.99}]}, "v_O": {"stable_charges_in_HSE06": [2, 1, 0, -1], "charge_transition_levels": [{"transition": "(+2/+1)", "above_valence_band_eV": {"HSE06": 3.44, "PBE0": 3.81, "r2SCAN": 2.65, "r2SCAN_in_the_large_cell": 2.69}, "below_conduction_band_in_HSE06_eV": 2.26}, {"transition": "(+1/0)", "above_valence_band_eV": {"HSE06": 4.22, "PBE0": 4.6, "r2SCAN": 3.48, "r2SCAN_in_the_large_cell": 3.49}, "below_conduction_band_in_HSE06_eV": 1.48}, {"transition": "(0/-1)", "above_valence_band_eV": {"HSE06": 5.45, "PBE0": 5.85, "r2SCAN": 4.54, "r2SCAN_in_the_large_cell": 4.53}, "below_conduction_band_in_HSE06_eV": 0.24}], "levels_at_or_just_beyond_an_edge_in_HSE06": [{"transition": "(-1/-2)", "above_valence_band_eV": {"HSE06": 5.73, "PBE0": 6.13, "r2SCAN": 4.87, "r2SCAN_in_the_large_cell": 4.86}, "below_conduction_band_in_HSE06_eV": -0.04, "below_conduction_band_in_PBE0_eV": 0.33}]}}, "states": [{"method": "HSE06", "charge": 1, "stable_for_fermi_levels_eV": [0.0, 3.92], "net_spin_μB": 0, "structure": "One Mg lies 0.32 Å from a 6-fold site of Sc, with 5 O at 2.01 to 2.13 Å. A 4-fold site of O is empty, 2.43 Å from the Mg.", "energy_eV": {"HSE06": 780.875}, "of_which_Kumagai_Oba_correction_eV": -0.007, "nearest_atoms": ["Mg 0.42 -0.74 -0.87", "O -0.46 -1.90 -2.25", "O 1.85 0.39 -1.74", "O 1.82 -1.50 0.39", "O -0.86 -1.77 0.49", "O -0.82 0.79 -1.68", "Sc 0.76 2.42 1.91", "Sc -1.93 1.96 -0.44", "Sc -1.97 -0.71 1.86", "O -0.50 3.18 0.42", "O -3.02 0.41 0.43", "O 1.58 0.75 2.64"], "next_state_found": {"method": "HSE06", "higher_by_eV": {"HSE06": 0.05}, "net_spin_μB": 0, "structure": "One Mg lies on a 6-fold site of Sc, with 5 O at 2.00 to 2.12 Å. A 4-fold site of O is empty, 2.32 Å from the Mg."}}, {"method": "HSE06", "charge": 0, "stable_for_fermi_levels_eV": [3.92, 4.65], "net_spin_μB": 1, "structure": "One Mg lies on a 6-fold site of Sc, with 5 O at 2.03 to 2.12 Å. A 4-fold site of O is empty, 2.28 Å from the Mg. Its largest moments, in μB, are 0.23 on Sc, 0.23 on Sc, 0.15 on Sc and 0.10 on Mg.", "energy_eV": {"HSE06": 784.792}, "of_which_Kumagai_Oba_correction_eV": 0, "nearest_atoms": ["Mg -0.49 0.76 0.70", "O -1.43 2.07 1.92", "O 0.86 -0.31 1.89", "O 0.94 1.87 -0.36", "O -1.75 1.59 -0.79", "O -1.84 -0.64 1.55", "Sc -0.49 -1.88 -2.29", "Sc 2.09 -1.50 0.67", "Sc 1.70 0.71 -1.88", "O 0.94 -0.66 -3.28", "O 3.12 -0.32 -0.77", "O -1.35 -2.85 -0.71"], "next_state_found": {"method": "HSE06", "higher_by_eV": {"HSE06": 0.09}, "net_spin_μB": 1, "structure": "One Mg lies on a 6-fold site of Sc, with 5 O at 1.99 to 2.15 Å. A 4-fold site of O is empty, 2.30 Å from the Mg. Its largest moments, in μB, are 0.23 on Sc, 0.22 on Sc and 0.20 on Sc."}}, {"method": "HSE06", "charge": -1, "stable_for_fermi_levels_eV": [4.65, 5.7], "net_spin_μB": 0, "structure": "One Mg lies on a 6-fold site of Sc, with 5 O at 2.11 to 2.15 Å. A 4-fold site of O is empty, 2.16 Å from the Mg.", "energy_eV": {"HSE06": 789.444}, "of_which_Kumagai_Oba_correction_eV": 0.211, "nearest_atoms": ["Mg -0.48 0.71 0.66", "Sc -0.44 -1.78 -2.17", "O -1.42 2.09 1.94", "O 0.94 1.96 -0.32", "O 0.85 -0.28 2.00", "Sc 2.00 -1.44 0.66", "O -1.77 1.65 -0.77", "O -1.87 -0.62 1.60", "Sc 1.65 0.70 -1.79", "O 0.92 -0.62 -3.31", "O 3.16 -0.25 -0.74", "O -1.40 -2.84 -0.67"], "next_state_found": {"method": "HSE06", "higher_by_eV": {"HSE06": 0.11}, "net_spin_μB": 0, "structure": "One Mg lies on a 6-fold site of Sc, with 5 O at 2.05 to 2.20 Å. A 4-fold site of O is empty, 2.21 Å from the Mg."}}, {"method": "HSE06", "charge": -2, "stable_for_fermi_levels_eV": null, "net_spin_μB": 1, "structure": "One Mg lies on a 6-fold site of Sc, with 5 O at 2.13 to 2.16 Å. A 4-fold site of O is empty, 2.12 Å from the Mg. Its largest moments, in μB, are 0.30 on Sc.", "energy_eV": {"HSE06": 795.169}, "of_which_Kumagai_Oba_correction_eV": 0.599}, {"method": "HSE06", "charge": -3, "stable_for_fermi_levels_eV": null, "net_spin_μB": 0, "structure": "One Mg lies on a 6-fold site of Sc, with 5 O at 2.14 to 2.17 Å. A 4-fold site of O is empty, 2.10 Å from the Mg.", "energy_eV": {"HSE06": 801.112}, "of_which_Kumagai_Oba_correction_eV": 1.163}, {"method": "HSE06", "charge": -4, "stable_for_fermi_levels_eV": null, "net_spin_μB": 1, "structure": "One Mg lies on a 6-fold site of Sc, with 5 O at 2.06 to 2.19 Å. A 4-fold site of O is empty, 2.11 Å from the Mg. Its largest moments, in μB, are 0.16 on Sc.", "energy_eV": {"HSE06": 807.278}, "of_which_Kumagai_Oba_correction_eV": 1.824}, {"method": "HSE06", "charge": -5, "stable_for_fermi_levels_eV": null, "net_spin_μB": 0, "structure": "One Mg lies on a 6-fold site of Sc, with 5 O at 2.02 to 2.17 Å. A 4-fold site of O is empty, 2.10 Å from the Mg.", "energy_eV": {"HSE06": 813.464}, "of_which_Kumagai_Oba_correction_eV": 2.763}], "search": {"charges_tried": [-5, -4, -3, -2, -1, 0, 1, 2], "r2SCAN_relaxations_in_the_small_cell": 366, "r2SCAN_relaxations_in_the_main_cell": 35, "HSE06_relaxations": 22}, "host_crystal": {"lattice": "relaxed in r²SCAN", "primitive_cell_Å": ["4.9176 4.9176 4.9176", "4.9176 -4.9176 -4.9176", "-4.9176 4.9176 -4.9176"], "atoms_Å": ["Sc 0.0000 0.0000 0.0000", "Sc 0.0000 4.9176 0.0000", "Sc 0.0000 0.0000 -4.9176", "Sc 4.9176 0.0000 0.0000", "Sc -2.1054 4.9176 -2.4588", "Sc 7.0231 0.0000 -2.4588", "Sc 2.1054 0.0000 -2.4588", "Sc 2.8122 4.9176 -2.4588", "Sc 2.4588 2.8122 0.0000", "Sc 2.4588 2.1054 -4.9176", "Sc 7.3764 2.1054 0.0000", "Sc -2.4588 2.8122 -4.9176", "Sc 0.0000 2.4588 -7.0231", "Sc 4.9176 2.4588 2.1054", "Sc 4.9176 2.4588 -2.8122", "Sc 0.0000 2.4588 -2.1054", "O 0.9392 1.3915 -3.6275", "O 3.9784 3.5261 -1.2901", "O -0.9392 3.5261 -3.6275", "O 5.8568 1.3915 -1.2901", "O 0.9392 8.4438 -1.2901", "O 3.9784 -3.5261 -3.6275", "O -0.9392 6.3091 -1.2901", "O 5.8568 -1.3915 -3.6275", "O 1.2901 5.8568 -3.5261", "O 3.6275 -0.9392 -1.3915", "O 1.2901 3.9784 -1.3915", "O 3.6275 0.9392 -3.5261", "O 3.6275 5.8568 3.5261", "O 1.2901 -0.9392 -8.4438", "O 3.6275 3.9784 1.3915", "O 1.2901 0.9392 -6.3091", "O 1.3915 6.2077 0.9392", "O 3.5261 -1.2901 -5.8568", "O 3.5261 6.2077 -0.9392", "O 1.3915 -1.2901 -3.9784", "O 3.5261 3.6275 -3.9784", "O 1.3915 1.2901 -0.9392", "O 1.3915 3.6275 -5.8568", "O 3.5261 1.2901 0.9392"], "static_permittivity_in_r2SCAN_xx_yy_zz": [15.6, 15.6, 15.6], "supercells": {"small": {"atoms": 80, "nearest_image_Å": 9.8}, "main": {"atoms": 160, "nearest_image_Å": 13.9, "matrix": [[1, 2, 1], [-2, -1, -1], [-1, 0, 1]], "k_point": [-0.02, -0.23, 0.5]}, "large": {"atoms": 320, "nearest_image_Å": 17}}}, "notes_on_the_results": {"notes_with_values_in_HSE06_unless_they_name_another_method": ["Mg_Sc(+1) has a state in which atoms of the host have joined or left their sites to take the further holes, which isn't counted. It would lie under the less positive charges for a Fermi level below 1.00 eV. The state that is given lies 0.79 eV above it.", "Mg_Sc(+2) has a state in which atoms of the host have joined or left their sites to take the further holes, which isn't counted. It would lie under the less positive charges for a Fermi level below 0.77 eV.", "In HSE06 the host traps a hole by itself, 0.19 eV from the band's edge, so a further one that a defect holds no more than 0.05 eV deeper isn't counted."]}, "run_times": ["search of many r²SCAN relaxations, four at a time, in the small cell, 12 runs (79 to 80 atoms): 680 to 1,230 s each on 16 vCPUs (AMD EPYC).", "r²SCAN relaxation, in the main cell, 44 runs: 49 to 602 s each on 8 vCPUs (AMD EPYC).", "HSE06 band edges, in the primitive cell (40 atoms): 11 s on 32 vCPUs (AMD EPYC).", "r²SCAN band edges, in the primitive cell, 2 runs (40 atoms): 11 to 17 s each on 32 vCPUs (AMD EPYC).", "HSE06 relaxation, in the main cell, 23 runs: 6 to 24 s each on one H100.", "r²SCAN relaxation, in the large cell, 6 runs: 5 to 20 s each on one H100.", "PBE0 relaxation, in the main cell, 6 runs: 6 to 11 s each on one H100.", "PBE0 band edges, in the primitive cell (40 atoms): 13 s on 32 vCPUs (AMD EPYC)."]}